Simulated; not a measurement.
{"formula": "KLuW2O8", "space_group": "C2/c", "property": "orbital make-up of the electronic states", "method": {"name": "r²SCAN, with Löwdin's projections of the states", "program": "our DFT code", "known_error": "In our tests on 61 crystals, our DFT code and VASP agreed within 0.05 eV on a centre and 1 point on a share nine times in ten, but another choice of orbitals often changes a share by 10 to 60% of itself, and typically moves a centre by 0.1 eV, or by 0.3 for an early metal's d and 0.7 for a metal's p."}, "notes": ["Our DFT code projects the states on free atoms' orbitals, made orthogonal by Löwdin's method, and our own script averages over energy, so counts and shares are approximate.", "A shell's centre is the mean energy of the middle 80% of its filled states, over all its element's atoms, and its marks are the means around their 10% and 90% points. Its count includes its share of the bonds, so a formally empty shell has one too.", "What a shell has below the lowest energy that is counted, as in the 2s bands of N, O and F, is left out, so its count can be short.", "Energies are from the valence-band top, and states are counted down to −12 eV, or −17 for K 3p. A shell may have gaps between its marks, so its centre is a mean and needn't be a level. Weight in a distant band can pull a mark far out, and the centre too.", "The shares of the highest filled and the lowest empty state are means over any states that are degenerate with them. Those within 0.3 eV can differ, since a flatter band nearby can outweigh that state.", "The rest of the states lies in shells that aren't named, such as most elements' outer s, or in no orbital, as between the atoms. Most metals' empty p shells aren't projected on, so their neighbours' counts and shares take in part of that weight.", "The d shell of Lu is wide enough to take in part of the neighbours' states, so its weight in the filled states can be too high.", "r²SCAN puts Lu's filled 4f levels too high, so their centre is too shallow, and their share of the highest filled states can be too high.", "These states are calculated without spin–orbit coupling, which would split Lu 4f and W 5d.", "The remaining notes are on the crystal's structure and ground state.", "In a wide-gap oxide of Ti, V, Nb, Ta, Mo or W, the gap in r²SCAN is typically 0 to 15% below the measured edge of absorption, by our tests."], "caution": "The crystal's structure or ground state is in some doubt; see the notes after the results.", "values": {"filled_shells": {"K 3p": {"electrons_per_atom": 6.0, "centre_eV": -10.88, "lower_mark_eV": -10.9, "upper_mark_eV": -10.8}, "Lu 5d": {"electrons_per_atom": 1.1, "centre_eV": -2.73, "lower_mark_eV": -4.9, "upper_mark_eV": -0.7}, "Lu 4f": {"electrons_per_atom": 14.0, "centre_eV": -1.45, "lower_mark_eV": -1.8, "upper_mark_eV": -1.0}, "W 5d": {"electrons_per_atom": 3.1, "centre_eV": -3.84, "lower_mark_eV": -5.1, "upper_mark_eV": -1.8}, "O 2p": {"electrons_per_atom": 4.8, "centre_eV": -2.1, "lower_mark_eV": -4.6, "upper_mark_eV": -0.3}}, "shares_within_0.3_eV_of_the_valence_band_top_percent": {"O 2p": 92, "Lu 4f": 5, "W 5d": 1, "Lu 5d": 1, "the rest": 2}, "shares_within_0.3_eV_of_the_conduction_band_bottom_percent": {"W 5d": 65, "O 2p": 27, "Lu 5d": 5, "the rest": 4}, "shares_of_the_highest_filled_state_percent": {"O 2p": 95, "Lu 4f": 3, "the rest": 1}, "shares_of_the_lowest_empty_state_percent": {"W 5d": 65, "O 2p": 26, "Lu 5d": 6, "the rest": 3}}, "structure": {"cell": {"a": 10.631, "b": 10.242, "c": 7.49, "beta": 130.85}, "sites": [["K", "4e", 0, 0.201, 0.25], ["Lu", "4e", 0, 0.773, 0.25], ["W", "8f", 0.1978, 0.4994, 0.2353], ["O", "8f", 0.0219, 0.3903, 0.967], ["O", "8f", 0.1258, 0.0849, 0.6893], ["O", "8f", 0.1919, 0.4238, 0.4447], ["O", "8f", 0.2202, 0.1573, 0.1209]], "relaxed_in": "r²SCAN", "starting_structure": "a measured one from the Crystallography Open Database"}, "ground_state": {"method": "r²SCAN", "program": "our DFT code", "energy_above_hull_meV_per_atom": 0, "magnetic_order": "none"}, "notes_on_the_results": {"notes": ["The highest energy at which K 3p holds most of the states is −10.83 eV, and the next band begins 5.35 eV above that.", "The remaining notes are on the crystal's structure and ground state.", "Learned potentials relaxed some other structures of this formula and put them higher, and DFT didn't calculate them, so one may still be lower."]}, "run_times": {"this_property": ["Our DFT code, r²SCAN single point with density of states (24 atoms, 80 k-points, 810-point k-mesh for the density of states): 86 s on 16 vCPUs (AMD EPYC)."]}}